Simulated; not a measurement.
{"material": "amorphous Er₀.₇Al₀.₃O₀.₉₁N₀.₃₉ on monolayer WSe₂", "family": "amorphous insulators on monolayer channels", "design": {"channel": "WSe2", "host": "Er", "guest": "Al", "share": 0.3, "nitrogen": 0.3}, "what": "one periodic stack of amorphous Er₀.₇Al₀.₃O₀.₉₁N₀.₃₉ and monolayer WSe₂, with two interfaces", "formula": "Al17Er40W12H8N23O55Se24", "method": "A stack is periodic, with one perfect trigonal prismatic sheet of 12 formula units between the two faces of a film of the insulator. The film was melted and quenched alone by the learned potential PET-MAD, with every mass set to 25 u, and four hydrogens on each face, which extra anions balance (two H₂O in an oxide). Restraints kept it within 21 Å, the anions apart, and each hydrogen on an anion near its face. That potential, with D3's dispersion, laid the sheet on the film and set the stack's height. Then r²SCAN+rVV10 relaxed its atoms for up to about eight steps at Γ, and r²SCAN at one other k-point lined up the sheet and the film's middle by the potentials at their atoms. The insulator's edges are medians over 6 cells of the glass alone, which PET-MAD quenched and r²SCAN relaxed. They are from PBE0 with 1/ε∞ of exact exchange, in one snapshot of PET-MAD's zero-point and 300 K vibrations. The sheet is cut from the 2H crystal, as r²SCAN+rVV10 relaxes that. Its edges are the free sheet's in HSE06, each moved as spin–orbit coupling moves r²SCAN's. The code is our DFT code, but for the crystal, the spin–orbit shifts and the glass's ε∞, which are VASP's.", "check_against_measurements": {"summary": "This method failed its check, against 20 barriers for holes by photoemission on MoS₂ and WS₂ of one or more layers. A change of insulator was 1.31 eV off (root mean square), where 0.5 was allowed and predicting no change gives 1.28. The values were 1.0 eV off, and the worst, one each of TiO₂ and ZnO, 2.5 eV. Three changes of channel on silica were 0.95 eV off, against 0.57. Six conduction edges by internal photoemission were from 0.4 eV too low to 1.4 eV too high. These figures are from before hydrogen was tethered to the anions in the melt. The channel's gap, which the barrier for electrons subtracts, is unchecked, as are the density, the permittivity and the bonds.", "properties": {}}, "known_limit": "Where our DFT code holds a lanthanide's 4f shell in the core, it uses pslibrary's PAW files with an added f projector. That projector was set by agreement with VASP, so a repeat in VASP isn't wholly independent.", "caveats": ["The barriers rest on the dipoles of the film's faces, which the potential and the assumed amount of hydrogen set, and the standard errors leave that out. The potential feels no long-range field, and nothing keeps a film unpolarised. So a stack's barriers are for the film's middle, between faces whose own can differ by 2 eV. An insulator that is grown on a sheet may meet it quite differently, and its screening of the sheet's gap isn't included.", "A stack has a gap if r²SCAN gives it over 0.3 eV at its one k-point. The others are averaged in, and the mean is unsound if they are the majority.", "The learned potential treated Er as Y. DFT has Er with its 4f shell in the core, so the edges leave out any 4f levels.", "By our own rule, a cell is partly crystallised if its cations' strongest Bragg peak is over half a perfect crystal's. Glassy ones have 0.15 to 0.4 of it, and some lie between.", "The hybrid's gaps of these glasses can miss those of real films by about 2 eV either way. Silica's is 9.9 eV against a measured 8.9 (Afanas'ev and Stesmans, 2000).", "The quick quench leaves defects in some films, such as molecules of water, or silicon with under four anions."], "this_stack": {"electron_barrier_ev": 2.147, "hole_barrier_ev": 0.136, "r2scan_gap_at_one_k_point_ev": 0.581}, "mean_of_all_stacks": {"electron_barrier_ev": 2.279, "hole_barrier_ev": 0.004, "percent_with_a_gap": 87.5}, "partly_crystallised": false, "strongest_bragg_peak_of_the_cations": 0.196, "closest_pair_across_without_hydrogen": {"atoms": "Se–O", "angstrom": 2.98}, "hydrogens_on_no_anion": 0, "oxygens_with_two_or_more_hydrogens": 0, "quench_ps": 13.8, "structure_from_learned_potential": {"lattice_angstrom": [[11.424, 0.0, 0.0], [-5.712, 9.894, 0.0], [0.0, 0.0, 25.63]], "sites_fractional": [["W", 0.1469, 0.6544, 0.0541], ["Se", 0.8162, 0.324, 0.9905], ["Se", 0.8152, 0.3236, 0.1205], ["W", 0.3148, 0.9912, 0.0534], ["Se", 0.981, 0.6571, 0.9901], ["Se", 0.9826, 0.6554, 0.1204], ["W", 0.1492, 0.1554, 0.0547], ["Se", 0.8152, 0.8222, 0.9941], ["Se", 0.8145, 0.8213, 0.1215], ["W", 0.3147, 0.4903, 0.0541], ["Se", 0.98, 0.1549, 0.9924], ["Se", 0.9841, 0.1582, 0.1207], ["W", 0.4831, 0.8222, 0.0552], ["Se", 0.1476, 0.4886, 0.989], ["Se", 0.1485, 0.4898, 0.1194], ["W", 0.4828, 0.3248, 0.0536], ["Se", 0.1462, 0.9879, 0.9894], ["Se", 0.1512, 0.991, 0.12], ["W", 0.6464, 0.6546, 0.0563], ["Se", 0.3145, 0.3227, 0.989], ["Se", 0.3157, 0.3239, 0.118], ["W", 0.8144, 0.9893, 0.0575], ["Se", 0.4833, 0.6566, 0.9899], ["Se", 0.4791, 0.6547, 0.1203], ["W", 0.6499, 0.1572, 0.055], ["Se", 0.316, 0.8224, 0.9896], ["Se", 0.3145, 0.8245, 0.1171], ["W", 0.8152, 0.4903, 0.0553], ["Se", 0.4836, 0.1572, 0.9892], ["Se", 0.482, 0.1584, 0.1174], ["W", 0.9835, 0.8231, 0.0563], ["Se", 0.6501, 0.4924, 0.9899], ["Se", 0.647, 0.4876, 0.1204], ["W", 0.982, 0.3244, 0.0553], ["Se", 0.6506, 0.989, 0.9912], ["Se", 0.6467, 0.9904, 0.1211], ["N", 0.4033, 0.0488, 0.5421], ["Al", 0.4719, 0.9736, 0.5852], ["O", 0.3813, 0.8028, 0.6091], ["N", 0.6084, 0.6296, 0.7994], ["O", 0.8731, 0.2115, 0.8158], ["Er", 0.1076, 0.3464, 0.8137], ["O", 0.6351, 0.6812, 0.4866], ["O", 0.0781, 0.1129, 0.6104], ["Er", 0.4945, 0.4004, 0.7738], ["N", 0.8856, 0.1119, 0.5136], ["Er", 0.8001, 0.6282, 0.834], ["O", 0.3679, 0.7839, 0.3013], ["O", 0.2076, 0.1206, 0.7594], ["Er", 0.2759, 0.1353, 0.577], ["O", 0.5841, 0.5718, 0.5867], ["Er", 0.9002, 0.2239, 0.3195], ["Er", 0.8196, 0.4612, 0.2707], ["Er", 0.0063, 0.9746, 0.7967], ["O", 0.778, 0.8966, 0.7705], ["O", 0.0591, 0.3036, 0.7308], ["O", 0.2069, 0.6176, 0.3783], ["N", 0.0026, 0.5848, 0.7043], ["N", 0.4144, 0.0342, 0.2383], ["O", 0.5871, 0.1261, 0.4539], ["Er", 0.5936, 0.0148, 0.2709], ["N", 0.1197, 0.9224, 0.5415], ["O", 0.9635, 0.0321, 0.7081], ["N", 0.0601, 0.1599, 0.8619], ["O", 0.7623, 0.226, 0.2625], ["O", 0.3179, 0.4178, 0.7945], ["Er", 0.318, 0.8523, 0.3844], ["Er", 0.5522, 0.3846, 0.6373], ["Al", 0.7556, 0.1142, 0.5543], ["Er", 0.8395, 0.114, 0.7391], ["O", 0.2436, 0.9794, 0.4354], ["Er", 0.1244, 0.4845, 0.6846], ["N", 0.9775, 0.8971, 0.2473], ["N", 0.1871, 0.9232, 0.3349], ["Er", 0.8726, 0.4576, 0.5672], ["O", 0.2768, 0.6505, 0.2172], ["Al", 0.5455, 0.1975, 0.5101], ["N", 0.8242, 0.148, 0.6238], ["N", 0.6098, 0.6544, 0.3483], ["Er", 0.241, 0.8167, 0.2311], ["O", 0.8461, 0.8553, 0.5597], ["O", 0.7451, 0.3842, 0.6426], ["N", 0.5007, 0.1915, 0.7884], ["Er", 0.4856, 0.8716, 0.6921], ["Er", 0.0725, 0.2845, 0.5734], ["Al", 0.932, 0.23, 0.4617], ["Er", 0.6541, 0.0244, 0.4026], ["Er", 0.7525, 0.8085, 0.2894], ["O", 0.3604, 0.4614, 0.4394], ["Al", 0.7202, 0.6883, 0.5464], ["Al", 0.9713, 0.7832, 0.5773], ["O", 0.304, 0.8012, 0.4881], ["Er", 0.1642, 0.2059, 0.691], ["O", 0.0325, 0.5981, 0.4962], ["Er", 0.7561, 0.6814, 0.4078], ["O", 0.7907, 0.2817, 0.7179], ["O", 0.2382, 0.3978, 0.6398], ["O", 0.9613, 0.811, 0.4484], ["Er", 0.9996, 0.9979, 0.498], ["O", 0.0702, 0.0698, 0.4163], ["Al", 0.0782, 0.9246, 0.3938], ["Al", 0.4183, 0.6946, 0.2563], ["O", 0.9019, 0.7725, 0.6487], ["N", 0.7347, 0.4857, 0.7594], ["Er", 0.3401, 0.0623, 0.7268], ["Al", 0.2595, 0.3422, 0.2933], ["Al", 0.2608, 0.9307, 0.5008], ["O", 0.7154, 0.2487, 0.5417], ["O", 0.5065, 0.3006, 0.4585], ["Er", 0.1283, 0.7226, 0.7717], ["Er", 0.2889, 0.2261, 0.4261], ["O", 0.3421, 0.6446, 0.7028], ["O", 0.3589, 0.2055, 0.6608], ["O", 0.3617, 0.5338, 0.2903], ["Er", 0.3781, 0.1278, 0.3095], ["O", 0.1637, 0.8692, 0.7007], ["O", 0.5863, 0.8114, 0.2437], ["Er", 0.4283, 0.5985, 0.6298], ["O", 0.5232, 0.5106, 0.6937], ["N", 0.2403, 0.2703, 0.5164], ["Al", 0.718, 0.2077, 0.6543], ["Er", 0.3854, 0.6288, 0.7875], ["O", 0.3458, 0.2985, 0.2438], ["Er", 0.196, 0.656, 0.5545], ["Er", 0.8632, 0.9655, 0.6328], ["Al", 0.0268, 0.8066, 0.2989], ["Er", 0.1462, 0.5529, 0.2953], ["O", 0.6621, 0.1327, 0.8775], ["Er", 0.4109, 0.6093, 0.3778], ["N", 0.8199, 0.528, 0.426], ["N", 0.3459, 0.5736, 0.5379], ["Al", 0.0337, 0.7358, 0.6678], ["O", 0.5082, 0.307, 0.56], ["O", 0.5093, 0.0459, 0.349], ["Er", 0.669, 0.3155, 0.4028], ["N", 0.8089, 0.8775, 0.8697], ["O", 0.9177, 0.8148, 0.349], ["O", 0.1032, 0.3284, 0.2873], ["Er", 0.0078, 0.4897, 0.4176], ["Er", 0.7202, 0.2956, 0.8034], ["N", 0.0402, 0.6682, 0.267], ["Er", 0.8505, 0.09, 0.8856], ["O", 0.5435, 0.0723, 0.6455], ["Al", 0.8279, 0.4559, 0.7084], ["O", 0.6313, 0.8018, 0.6663], ["O", 0.734, 0.5978, 0.2595], ["N", 0.8347, 0.6244, 0.5414], ["Al", 0.2429, 0.4329, 0.4902], ["N", 0.0719, 0.3883, 0.48], ["O", 0.6013, 0.9583, 0.5504], ["O", 0.6239, 0.3467, 0.3215], ["O", 0.3495, 0.8698, 0.7619], ["O", 0.6218, 0.0206, 0.7488], ["O", 0.747, 0.9999, 0.3252], ["O", 0.7891, 0.4451, 0.87], ["O", 0.0516, 0.4596, 0.5995], ["N", 0.338, 0.2958, 0.3443], ["O", 0.5226, 0.8128, 0.8348], ["O", 0.1739, 0.5641, 0.8045], ["O", 0.9448, 0.4372, 0.3296], ["O", 0.0564, 0.6975, 0.6032], ["Er", 0.49, 0.776, 0.5007], ["Al", 0.9197, 0.6506, 0.4789], ["N", 0.8458, 0.24, 0.4049], ["N", 0.9952, 0.7818, 0.8093], ["Er", 0.5025, 0.9906, 0.8167], ["O", 0.494, 0.81, 0.4163], ["Er", 0.4833, 0.4485, 0.5114], ["Er", 0.5449, 0.475, 0.2973], ["Al", 0.6696, 0.8028, 0.8235], ["Er", 0.7145, 0.7027, 0.7181], ["H", 0.9646, 0.8627, 0.21], ["H", 0.0373, 0.9994, 0.2456], ["H", 0.3352, 0.3009, 0.2063], ["H", 0.4362, 0.0927, 0.2058], ["H", 0.8033, 0.421, 0.9045], ["H", 0.6195, 0.1489, 0.907], ["H", 0.1359, 0.1594, 0.8828], ["H", 0.8116, 0.8455, 0.9064]]}, "structure_after_r2scan": {"lattice_angstrom": [[11.424, 0.0, 0.0], [-5.712, 9.894, 0.0], [0.0, 0.0, 25.63]], "sites_fractional": [["W", 0.0917, 0.6564, 0.0593], ["Se", 0.7597, 0.325, 0.9946], ["Se", 0.7604, 0.3257, 0.1245], ["W", 0.2598, 0.9926, 0.0583], ["Se", 0.9265, 0.6585, 0.9937], ["Se", 0.9261, 0.6578, 0.1248], ["W", 0.0933, 0.1574, 0.0577], ["Se", 0.7592, 0.8243, 0.9952], ["Se", 0.7597, 0.8238, 0.1249], ["W", 0.2592, 0.4925, 0.0585], ["Se", 0.9247, 0.1575, 0.9939], ["Se", 0.9281, 0.1588, 0.1239], ["W", 0.4273, 0.8239, 0.0601], ["Se", 0.0926, 0.492, 0.9932], ["Se", 0.0933, 0.4912, 0.1249], ["W", 0.4274, 0.326, 0.0576], ["Se", 0.0928, 0.9904, 0.9927], ["Se", 0.0948, 0.9936, 0.1237], ["W", 0.5927, 0.657, 0.0592], ["Se", 0.2597, 0.3257, 0.9926], ["Se", 0.2591, 0.3247, 0.1222], ["W", 0.7589, 0.9909, 0.0599], ["Se", 0.4272, 0.6591, 0.9937], ["Se", 0.4265, 0.6559, 0.1245], ["W", 0.5929, 0.1574, 0.0594], ["Se", 0.2604, 0.8237, 0.9946], ["Se", 0.2587, 0.8256, 0.1239], ["W", 0.7596, 0.4924, 0.0591], ["Se", 0.4277, 0.158, 0.993], ["Se", 0.426, 0.1602, 0.123], ["W", 0.9276, 0.8253, 0.0593], ["Se", 0.5946, 0.4929, 0.993], ["Se", 0.5922, 0.4905, 0.1243], ["W", 0.9275, 0.3262, 0.0591], ["Se", 0.592, 0.9895, 0.9947], ["Se", 0.5935, 0.9918, 0.1255], ["N", 0.4167, 0.0508, 0.5412], ["Al", 0.4841, 0.973, 0.5832], ["O", 0.3965, 0.799, 0.6038], ["N", 0.6233, 0.6291, 0.7938], ["O", 0.8882, 0.2095, 0.8085], ["Er", 0.1224, 0.3473, 0.8052], ["O", 0.6465, 0.6811, 0.4852], ["O", 0.0957, 0.1173, 0.608], ["Er", 0.512, 0.4069, 0.7671], ["N", 0.9058, 0.1146, 0.5175], ["Er", 0.8137, 0.6233, 0.8238], ["O", 0.3827, 0.7879, 0.3073], ["O", 0.2161, 0.1128, 0.7545], ["Er", 0.2932, 0.1386, 0.5761], ["O", 0.5963, 0.57, 0.5844], ["Er", 0.9128, 0.2194, 0.3226], ["Er", 0.829, 0.4546, 0.2786], ["Er", 0.0166, 0.9717, 0.7892], ["O", 0.794, 0.9006, 0.7677], ["O", 0.0713, 0.3014, 0.7244], ["O", 0.2183, 0.6153, 0.3809], ["N", 0.0185, 0.5816, 0.7005], ["N", 0.4296, 0.0371, 0.2438], ["O", 0.602, 0.1289, 0.4552], ["Er", 0.6068, 0.0128, 0.2767], ["N", 0.1362, 0.9255, 0.5418], ["O", 0.9775, 0.0305, 0.7036], ["N", 0.0787, 0.1698, 0.8591], ["O", 0.7724, 0.2213, 0.2677], ["O", 0.3309, 0.4181, 0.7847], ["Er", 0.3296, 0.8444, 0.3898], ["Er", 0.5679, 0.3878, 0.6347], ["Al", 0.7717, 0.1167, 0.5563], ["Er", 0.8525, 0.1133, 0.7318], ["O", 0.2612, 0.9792, 0.4341], ["Er", 0.1422, 0.4839, 0.6803], ["N", 0.972, 0.8784, 0.2486], ["N", 0.197, 0.9113, 0.3344], ["Er", 0.8903, 0.4613, 0.5683], ["O", 0.288, 0.6557, 0.223], ["Al", 0.5611, 0.2003, 0.5109], ["N", 0.8277, 0.1381, 0.6273], ["N", 0.6221, 0.6508, 0.3519], ["Er", 0.2559, 0.8192, 0.247], ["O", 0.8611, 0.8537, 0.5574], ["O", 0.7558, 0.3827, 0.6408], ["N", 0.5159, 0.1886, 0.7837], ["Er", 0.4968, 0.87, 0.6878], ["Er", 0.1001, 0.2914, 0.5704], ["Al", 0.9451, 0.2267, 0.4633], ["Er", 0.6653, 0.0249, 0.4056], ["Er", 0.7583, 0.8033, 0.2944], ["O", 0.3742, 0.456, 0.436], ["Al", 0.7334, 0.6868, 0.5444], ["Al", 0.9845, 0.7823, 0.5751], ["O", 0.3162, 0.8008, 0.4871], ["Er", 0.1784, 0.2055, 0.6877], ["O", 0.0444, 0.5922, 0.4958], ["Er", 0.7711, 0.6816, 0.4101], ["O", 0.8012, 0.2804, 0.7165], ["O", 0.2567, 0.399, 0.6376], ["O", 0.9774, 0.8101, 0.4495], ["Er", 0.0175, 0.9995, 0.4986], ["O", 0.0887, 0.0694, 0.4182], ["Al", 0.0932, 0.9226, 0.3947], ["Al", 0.4285, 0.6956, 0.2621], ["O", 0.9194, 0.774, 0.6466], ["N", 0.747, 0.4821, 0.7558], ["Er", 0.3535, 0.0623, 0.723], ["Al", 0.2742, 0.345, 0.2945], ["Al", 0.2752, 0.932, 0.5007], ["O", 0.7335, 0.2526, 0.5428], ["O", 0.5207, 0.3027, 0.4576], ["Er", 0.1469, 0.7231, 0.7652], ["Er", 0.3038, 0.227, 0.426], ["O", 0.3556, 0.6452, 0.699], ["O", 0.3752, 0.2103, 0.6594], ["O", 0.3684, 0.5379, 0.2983], ["Er", 0.393, 0.1165, 0.3175], ["O", 0.1904, 0.8655, 0.6939], ["O", 0.5964, 0.8104, 0.2485], ["Er", 0.4447, 0.5984, 0.628], ["O", 0.5426, 0.5165, 0.6897], ["N", 0.2604, 0.2727, 0.5153], ["Al", 0.7227, 0.2036, 0.6543], ["Er", 0.3997, 0.6295, 0.7822], ["O", 0.379, 0.3462, 0.2407], ["Er", 0.209, 0.6514, 0.552], ["Er", 0.8838, 0.9712, 0.6282], ["Al", 0.0277, 0.7954, 0.3012], ["Er", 0.1557, 0.5452, 0.2992], ["O", 0.6818, 0.1297, 0.8731], ["Er", 0.4277, 0.6155, 0.3809], ["N", 0.8352, 0.5285, 0.4242], ["N", 0.3594, 0.5717, 0.5353], ["Al", 0.0505, 0.734, 0.6642], ["O", 0.5213, 0.308, 0.5588], ["O", 0.5222, 0.0402, 0.353], ["Er", 0.685, 0.3155, 0.4058], ["N", 0.8259, 0.8764, 0.8659], ["O", 0.9279, 0.8161, 0.3517], ["O", 0.1147, 0.3259, 0.2897], ["Er", 0.0204, 0.4841, 0.4188], ["Er", 0.7321, 0.2944, 0.7987], ["N", 0.047, 0.6581, 0.2719], ["Er", 0.8692, 0.0904, 0.8753], ["O", 0.5482, 0.0683, 0.6444], ["Al", 0.8428, 0.455, 0.7056], ["O", 0.6416, 0.7999, 0.6638], ["O", 0.7439, 0.5903, 0.2651], ["N", 0.8467, 0.6215, 0.5399], ["Al", 0.2597, 0.4331, 0.4872], ["N", 0.0883, 0.3856, 0.4784], ["O", 0.6162, 0.9622, 0.5486], ["O", 0.6369, 0.344, 0.3267], ["O", 0.3664, 0.8689, 0.7585], ["O", 0.6366, 0.0167, 0.7425], ["O", 0.7573, 0.9963, 0.3291], ["O", 0.7973, 0.4465, 0.8649], ["O", 0.0688, 0.4583, 0.5971], ["N", 0.3466, 0.2806, 0.3415], ["O", 0.5381, 0.8122, 0.8291], ["O", 0.1898, 0.5632, 0.7985], ["O", 0.9587, 0.4289, 0.333], ["O", 0.0671, 0.6915, 0.5993], ["Er", 0.503, 0.7761, 0.5028], ["Al", 0.9335, 0.6466, 0.478], ["N", 0.8565, 0.2364, 0.4068], ["N", 0.0049, 0.7795, 0.7964], ["Er", 0.5226, 0.9913, 0.8094], ["O", 0.5065, 0.8117, 0.4193], ["Er", 0.4961, 0.4469, 0.5099], ["Er", 0.5566, 0.4693, 0.3027], ["Al", 0.6847, 0.8003, 0.8198], ["Er", 0.7308, 0.7104, 0.7133], ["H", 0.9528, 0.8318, 0.2133], ["H", 0.0335, 0.9788, 0.2419], ["H", 0.3712, 0.3769, 0.2066], ["H", 0.4583, 0.1059, 0.2143], ["H", 0.8094, 0.4228, 0.8996], ["H", 0.6384, 0.1476, 0.9017], ["H", 0.1631, 0.1723, 0.8736], ["H", 0.8367, 0.8456, 0.9019]]}, "definitions": "The barrier for holes is the channel's valence edge less the insulator's, and that for electrons is the insulator's conduction edge less the channel's. By our own rule, the glass's valence edge passes over one filled level for every 20 anions, which in oxides usually puts it 0.2 to 0.7 eV under the highest, and with nitrogen can put it further. Its conduction edge passes over up to as many empty levels that are spread over fewer than ten atoms.", "run_times": ["r²SCAN and HSE06 on the channel in our DFT code, 2 runs (3 to 12 atoms): 24 to 45 s each on 16 vCPUs (AMD EPYC, Intel Xeon).", "melt, quench and vibrations of the glass with PET-MAD, 6 runs (106 atoms): 1,478 to 2,058 s each on 4 vCPUs (AMD EPYC).", "r²SCAN relaxation of the glass in our DFT code, 6 runs (106 atoms): 102 to 420 s each on 16 vCPUs (AMD EPYC).", "levels of the glass in our DFT code, once with HSE06 and twice with dielectric-dependent PBE0, 6 runs (106 atoms): 199 to 638 s each on 16 vCPUs (AMD EPYC, Intel Xeon).", "melt and quench of the film with PET-MAD, 16 runs (143 atoms): 1,095 to 1,635 s each on 4 vCPUs (AMD EPYC, Intel Xeon).", "relaxation of the sheet on the film with PET-MAD and D3, 16 runs (179 atoms): 256 to 771 s each on 4 vCPUs (AMD EPYC, Intel Xeon).", "r²SCAN+rVV10 relaxation of the stack in our DFT code, 16 runs (179 atoms): 114 to 290 s each on 16 vCPUs (AMD EPYC, Intel Xeon)."]}